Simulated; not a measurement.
{"formula": "CaMoO4", "space_group": "I4_1/amd", "property": "band gap under pressure", "method": {"name": "r²SCAN, from cells of slightly less and more volume with the shape and atoms relaxed, at 0 K", "program": "dft", "known_error": "In our tests of r²SCAN on nine mostly stiff crystals without moments, the gap's dE/d ln V was on average 1.0 eV from the measured one and its dE/dP 7 meV per GPa, though a soft crystal's error per GPa can be many times that."}, "notes": ["The remaining notes are on the crystal's structure and ground state.", "In a wide-gap oxide of Ti, V, Nb, Ta, Mo or W, the gap in r²SCAN is typically 0 to 15% below the measured edge of absorption, by our tests."], "caution": "Some of these results are doubtful; see the notes after them.", "structure": {"origin_choice": 2, "cell": {"a": 7.358, "c": 6.599}, "sites": [["Ca", "4a", 0, 0.75, 0.125], ["Mo", "4b", 0, 0.25, 0.375], ["O", "16h", 0, 0.0615, 0.2095]], "relaxed_in": "r²SCAN", "starting_structure": "a guess, made by putting other elements into another crystal's structure, and relaxing or resizing it with learned potentials"}, "values": {"gap_slope_with_pressure_meV_per_GPa": -0.6, "gap_slope_with_log_volume_eV": 0.05, "least_direct_gap_slope_with_log_volume_eV": 0.05, "hydrostatic_bulk_modulus_GPa": 79.7}, "measured": ["Measured on CaMoO4 (powellite, I41/a): bulk modulus 81 GPa (single crystal, 298 K, adiabatic).", "Measured on CaMoO4 (scheelite, I41/a): bulk modulus 81.5 GPa (298 K, isothermal, K' fixed at 4, high-pressure X-ray diffraction)."], "ground_state": {"method": "r²SCAN", "program": "dft", "energy_above_hull_meV_per_atom": 43, "band_gap_eV": 4.21, "magnetic_order": "none"}, "notes_on_the_results": {"notes": ["With 2% less and more volume (steps of 0.02 in ln V), and the shape and atoms relaxed, the pressure changes by +1.68 and −1.51 GPa, which is a bulk modulus of 79.7 GPa. Each 1% of volume changes a by 0.36% and c by 0.29%.", "The r²SCAN gap changes by −1 meV when squeezed and by +1 meV when stretched, so dE/d ln V is 0.05 eV and dE/dP is −0.6 meV per GPa.", "The gap stays direct, so the least direct gap has nearly the same slope.", "A slope of under 1 eV in the volume is within the method's error, so even its sign is unsure.", "The remaining notes are on the crystal's structure and ground state.", "The crystal lies 43 meV per atom above another structure of this formula, a measured one (COD 1570754) in space group I4_1/a."]}, "run_times": {"this_property": ["r²SCAN relaxation in a fixed cell, 5 runs (12 atoms, 6×6×6 k-mesh): from 7 s (3 steps) to 9 s (4 steps) on 16 vCPUs (AMD EPYC), summing to 41 s.", "r²SCAN single point with band energies, 3 runs (12 atoms, bands at 38 k-points): from 10 s (45 k-points) to 11 s (4×4×4 k-mesh) on 4 vCPUs (AMD EPYC), summing to 31 s.", "Together these used 13 vCPU-minutes."]}}